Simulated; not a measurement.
{"formula": "BaAg2ZnGa", "space_group": "Imm2", "property": "plasma frequency and Fermi velocity", "method": {"name": "r²SCAN", "program": "The DFT code and BoltzTraP2 26.3.1", "known_error": "In our tests on 28 metals, its plasma frequencies missed the measured ones by 13% in the median and were mostly too high, most of all in the magnets Fe and FeSn, at 1.7 and 2.6 times the measured."}, "notes": ["BoltzTraP2 interpolated the bands from 724 irreducible k-points. The sums over the Fermi surface are at 300 K, without spin–orbit coupling. The plasma frequency is Drude's, unscreened. All electrons are taken to have one mean free path λ, which isn't calculated. Correlations that make electrons heavier are left out."], "structure": {"cell": {"a": 4.641, "b": 4.648, "c": 10.835}, "sites": [["Ba", "2a", 0, 0, 0], ["Ag", "2a", 0, 0, 0.3821], ["Ag", "2b", 0, 0.5, 0.2436], ["Zn", "2a", 0, 0, 0.6301], ["Ga", "2b", 0, 0.5, 0.7483]], "relaxed_in": "r²SCAN", "starting_structure": "a calculated one from the Alexandria database"}, "values": {"plasma_frequency_eV": 4.53, "rms_fermi_velocity_1e5_m_per_s": 6.01, "resistivity_times_mean_free_path_1e-16_ohm_m2": 15.9, "lowest_plasma_frequency_eV": 3.5, "highest_plasma_frequency_eV": 5.05, "resistivity_times_mean_free_path_along_best_axis_1e-16_ohm_m2": 12.8, "resistivity_times_mean_free_path_along_worst_axis_1e-16_ohm_m2": 28.5}, "ground_state": {"method": "r²SCAN", "program": "dft", "energy_above_hull_meV_per_atom": 67, "magnetic_order": "none"}, "notes_on_the_results": {"notes": ["The plasma frequency is 5.05 eV along a, 4.87 along b and 3.50 along c, with a root mean square of 4.53. On their own k-mesh, these sums have 0.51 states per eV and atom at the Fermi level.", "The resistivity times λ is 12.8 × 10⁻¹⁶ Ω m² along a, 13.2 along b and 28.5 along c, with a harmonic mean of 15.9."]}, "run_times": {"this_property": ["r²SCAN single point with band energies, 4 runs (5 atoms, 432 k-points): from 38 s (bands at 278 k-points) to 56 s (bands at 110 k-points) on 4 vCPUs, summing to 3.0 min.", "r²SCAN single point with band energies (5 atoms, 432 k-points, bands at 724 k-points): 18 s on 16 vCPUs (AMD EPYC).", "BoltzTraP2, band interpolation and Boltzmann transport, 3 runs (5 atoms, 4 bands): from 7 s (110 irreducible k-points) to 13 s (724 irreducible k-points) on 4 vCPUs (AMD EPYC), summing to 30 s.", "Together these used 19 vCPU-minutes."]}}